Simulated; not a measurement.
{"formula": "Ca2BiTaO6", "space_group": "Cmc2_1", "property": "spontaneous polarisation and its reversal", "method": {"name": "r²SCAN, by the Berry phase along a path from a relaxed non-polar structure, at 0 K", "program": "The DFT code, with our own scripts for that structure, the path, the branch and the barrier", "known_error": "In our tests on 22 ferroelectric phases, the polarisation at 0 K was typically 28% from the one measured at finite temperature and usually too high, by half or more in all five with barriers under 5 meV per atom. At worst it was 6.6 times the measured one in SrBi₂Ta₂O₉ and 3.5 times in Sn₂P₂S₆, or 1.9 and 2.3 times other published values, which we took up only after seeing those misses. No measurement tests the barrier or the field."}, "notes": ["The polarisation by this route is the change from the reference, a non-polar structure halfway to the reversed crystal, on the one branch that the Berry phase follows over 7 points of a path from there to the crystal, which are interpolated and not relaxed. It is the charge that this route carries, and one that moves other atoms, or turns whole molecules, can give another size or the opposite sign.", "The reference was relaxed with its symmetry held, and is given with its own axes, origin and order of sites.", "The reference is the top of the path. Another route could be easier.", "The ideal field comes from the path's steepest slope of the energy against the polarisation, with the whole crystal turning over at once. Real crystals switch at far lower fields, by moving the walls between domains, if they don't break down first.", "Of four far references that were found, DFT was given only the nearest two.", "References were sought only in the crystal's primitive cell. An antipolar order that needs a larger cell wasn't tried, and could lie far lower, even below the crystal.", "Where a cation has a lone pair, as Pb, Bi and Sn can, r²SCAN can greatly overstate the polar distortion, as it did in PbTiO₃ and Sn₂P₂S₆.", "The values leave out spin–orbit coupling.", "The remaining notes are on the crystal's structure and ground state.", "With spin–orbit coupling a gap in r²SCAN is usually too narrow, so it needn't be nearer the real one than the gap without."], "caution": "Some of these results are doubtful; see the notes after them.", "structure": {"cell": {"a": 9.001, "b": 12.147, "c": 5.649}, "sites": [["Ca", "8b", 0.197, 0.1042, 0], ["Bi", "4a", 0, 0.4129, 0.0173], ["Ta", "4a", 0, 0.1863, 0.4616], ["O", "4a", 0, 0.0502, 0.3127], ["O", "4a", 0, 0.1843, 0.7918], ["O", "8b", 0.1518, 0.4943, 0.7554], ["O", "8b", 0.1644, 0.2534, 0.3316]], "relaxed_in": "r²SCAN", "starting_structure": "a calculated one from the Open Quantum Materials Database"}, "values": {"spontaneous_polarisation_μC_per_cm2": null, "switching_barrier_upper_bound_meV_per_atom": 293, "polar_well_depth_upper_bound_meV_per_atom": 190, "ideal_switching_field_upper_bound_MV_per_cm": 139, "polarisation_by_this_route_μC_per_cm2": 45.3, "its_components_along_the_axes_μC_per_cm2": {"c": -45.3}, "quanta_between_branches_μC_per_cm2": {"c": 29.3}, "shifts_along_the_polarisation_Å": {"Ca": 0.26, "Bi": 0.16, "Ta": 0.48, "O1": -0.09, "O2": -0.17, "O3": 0.23, "O4": -0.1}, "reference_band_gap_eV": 1.5, "reference_energy_above_the_crystal_meV_per_atom": 293, "reference_structure": {"space_group": "P2_1/m", "cell": {"a": 6.654, "b": 5.659, "c": 7.412, "beta": 103.81}, "sites": [["Ca", "2e", 0.0869, 0.25, 0.4088], ["Ca", "2e", 0.7166, 0.25, 0.8838], ["Bi", "2e", 0.5784, 0.25, 0.3878], ["Ta", "2e", 0.2105, 0.25, 0.8994], ["O", "2a", 0, 0, 0], ["O", "2b", 0.5, 0, 0], ["O", "4f", 0.1568, 0.0355, 0.7072], ["O", "4f", 0.3253, 0.5052, 0.3642]]}}, "ground_state": {"method": "r²SCAN", "program": "dft", "energy_above_hull_meV_per_atom": 69, "magnetic_order": "none"}, "notes_on_the_results": {"notes": ["The polarisation is given as this route's and not as the crystal's, since the route carries so little charge for its barrier that a field is unlikely to drive it.", "The shifts of the crystal's sites run from the reference to the crystal, and are measured from the mean of the O atoms. The largest shift in any direction is 0.93 Å, of O.", "The path has a gap at every point that was calculated.", "Another reference, in space group Cmcm, lies 325 meV per atom above the crystal. Its unrelaxed path's barrier is 325 meV per atom. By that route the polarisation would be 71.9 μC/cm² along +c, since other atoms end in other places, and so more or less charge is carried across the crystal.", "Another reference, in space group P-1, lies 190 meV per atom above the crystal, so the polar well is at most that deep. Its unrelaxed path's barrier is 570 meV per atom. It gives the same polarisation.", "The search went on to far references, which take a large shear, or a shift of over 1.2 Å for some atom or 0.56 Å as a root mean square, but any that DFT was given couldn't be relaxed, or changed too far as it relaxed.", "The remaining notes are on the crystal's structure and ground state.", "Without spin–orbit coupling, a wide gap in r²SCAN of an oxide of Bi is typically within about 10% of the measured edge of absorption."]}, "run_times": {"this_property": ["r²SCAN relaxation, 8 runs (20 atoms, 36 k-points): from 7 s (2 steps) to 49 s (29 steps) on 16 vCPUs (AMD EPYC), summing to 2.5 min.", "r²SCAN relaxation, 2 runs (20 atoms, 32 k-points): 17 s (2 steps) and 17 s (3 steps) on 4 vCPUs (AMD EPYC).", "r²SCAN single point, 3 runs (20 atoms): from 12 s to 16 s (both of those: 150 k-points) on 16 vCPUs (AMD EPYC), summing to 43 s.", "r²SCAN single point, 2 runs (20 atoms): 21 s (120 k-points) and 32 s (128 k-points) on 4 vCPUs (AMD EPYC).", "r²SCAN single point with band energies, 5 runs (20 atoms): from 8 s (36 k-points, bands at 14 k-points) to 15 s (36 k-points, bands at 100 k-points) on 16 vCPUs (AMD EPYC), summing to 60 s.", "r²SCAN single point with band energies, 3 runs (20 atoms): from 16 s (36 k-points, bands at 15 k-points) to 22 s (32 k-points, bands at 28 k-points) on 4 vCPUs (AMD EPYC), summing to 58 s.", "r²SCAN single point with Berry-phase polarisation, 12 runs (20 atoms, 150 k-points): 11 to 37 s each on 16 vCPUs (AMD EPYC), summing to 4.2 min.", "r²SCAN single point with Berry-phase polarisation, 9 runs (20 atoms): from 17 s (80 k-points) to 37 s (150 k-points) on 4 vCPUs (AMD EPYC), summing to 3.6 min.", "The learned potential PET-OMat, screening of polarisation-switching paths (20 atoms, 4 paths): 23 s on 4 vCPUs (Intel Xeon).", "Together these used 2.7 vCPU-hours."]}}